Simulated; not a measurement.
{"title": "H₂O replacing F on (*Si)(*SiF)₂SiF, with a second H₂O as the proton's relay, on Si(110), with one F on each top Si atom", "sort": "exchange of an end group", "process": "chemical etching, by neutral molecules or atoms in a vacuum, with no ions, light or solvent", "equation": "(*Si)(*SiF)₂SiF + H₂O(g) + H₂O(g) → (*Si)(*SiF)₂Si(OH) + HF(g) + H₂O(g)", "notation": "A star marks an atom that is bound to the rest of the solid, a dot a dangling bond, and (g) one molecule or atom in the gas.", "surface": "Si(110), with one F on each top Si atom. It was made from the H-ended face, with F in place of each H.", "molecules": ["H₂O, water"], "series": [{"series": "A molecule breaks one of a surface atom's bonds (the etchant: H₂O; the surface: Si(110), with one F on each top Si atom; the site: 1; the bond: to F; the atom's end groups: F; the atom's bonds to the solid: 3)", "what_changes": "the proton's relay", "here": "H₂O"}, {"series": "A molecule breaks one of a surface atom's bonds (the etchant: H₂O; the proton's relay: H₂O; the atom's end groups: F; the atom's bonds to the solid: 3; the kind of bond: an end group's)", "what_changes": "the surface and its site", "here": "Si(110), with one F on each top Si atom; site 1; (*Si)(*SiF)₂SiF; bond to F"}], "method": {"slab": "The slab was cut from the bulk crystal, with 5 atomic layers and an H-capped back. The lowest layer and its H are held. For this record DFT relaxed all but the 24 held atoms of the slab's 84 (Si₆₀H₁₂F₁₂), in a periodic cell of 11.53 by 10.87 Å at 90° (1.25 nm²) that is 27.5 Å high. The cell's sides and the held atoms' places were set beforehand, with our DFT code, another plane-wave PAW code.", "dft": "Plane-wave PAW DFT in VASP 6.6.1, with a cutoff of 500 eV, a 2×2 mesh of k-points shifted from Γ by 0.5 and 0.5 of a step, Gaussian smearing of 0.01 eV and a dipole correction. Each gas is one molecule in a box, at the same cutoff. The PAW datasets are VASP's F_GW_new, H_GW, O_GW_new and Si, whose projectors are applied in real space on slabs. Structures were converged on r²SCAN+rVV10's own forces, to 0.03 eV/Å unless a doubt says otherwise, by our optimiser, in which a learned potential only chooses the next point. Each energy is then a single point from a fresh start, with its total moment held at a whole number. Where a closed shell on a slab had orbitals that polarise easily, or a narrow gap, a start with opposed moments was tried too, and a triplet if that won, if the gap was narrow or, in r²SCAN+rVV10, if one atom had filled and empty levels close together. A molecule with a small gap was tried at other total moments. Other methods began from r²SCAN+rVV10's moments, and on a slab kept an open shell's total. The lowest state is given, and that search can miss a lower one. The values in HSE06-D3(BJ), rev-vdW-DF2 and RPBE are such single points on r²SCAN+rVV10's structures, and not those methods' own minima or saddles. RPBE has no dispersion term, so can put a state that dispersion binds, as it does a large adsorbed molecule, far too high. The values on a finer k-mesh are single points on the same structures. Short launches in RPBE start each run, seed its spins, and print the charges of r²SCAN+rVV10's orbitals, which they then hold still. Their energies and forces, of which VASP can warn, aren't used. HSE06's exact exchange is on VASP's coarser grid (PRECFOCK = Fast), which by an estimate puts about 1% of such cases off by 0.02 to 0.05 eV, or over 10% of a small value.", "search": "Paths were searched with the potential PET-MAD (PET-MAD-S 1.6, learned from r²SCAN without spin), with D3(BJ) added. From 1 choice of reacting atoms it relaxed 175 poses with the bonds half made, tried to climb from 25 of them to saddles, and drove the bonds from 16 other starts, and found 38 paths, repeats included. 5 of the lowest paths were then tried in DFT. The record gives one that runs downhill from the gas if there is one, and otherwise the lowest, preferring those without side reactions. Each saddle has a negative curvature in DFT, and was followed down on both sides. A lower path, or another reaction altogether, may exist. Any barrier between the gas and the path's start wasn't searched for in DFT. Beside those counts, a second search from 34 new starts, with another learned potential, offered DFT two further paths. The lowest product was also sought by a second search, from new starts.", "clusters": "A value “on a cluster” is the slab's in HSE06-D3(BJ), plus the named method's less HSE06-D3(BJ)'s on H13FO2Si4, which is cut from each structure around the reacting atoms, with H on its 9 cut bonds. A gas is its own cluster. Those runs are PySCF's, all-electron and scalar-relativistic (X2C), with density fitting and no counterpoise correction. The functionals are in x2c-TZVPPall with added diffuse functions, and the VV10 and rVV10 terms are evaluated on densities that were converged without them. CCSD(T) is on restricted Hartree–Fock orbitals in x2c-TZVPPall, with a frozen core, and without the empty natural orbitals that MP2 and HSE06 hardly fill. MP2 adds those orbitals and the step to x2c-QZVPPall with diffuse functions, without extrapolating. Whatever the cluster leaves out, such as most of a molecule's binding by dispersion, stays the hybrid's. As a test of the cut, the change from r²SCAN+rVV10 to HSE06-D3(BJ) in the barrier differs by 0.00 eV between cluster and slab, or 0% of that value. In six steps of deposition, ωB97M-V's values on a cluster lay a mean 0.07 eV (6%) from its values on the whole slab in our DFT code, mostly binding more, and 0.19 eV (25%) for one adsorption.", "zero_point_terms": "They are harmonic, from the vibrations of 11 atoms at and around the reacting bonds, with all the others held. DFT's are from central differences of 0.03 Å, which soften the turning of an X–H, so that a free H₂'s or HF's reads up to about 200i cm⁻¹. "}, "known_errors": ["Where 17 saddles from the same search were set against experiments, mostly for small molecules on silicon and metals, r²SCAN+rVV10's energy from the gas was off by 0.38 eV on average (70% of their mean size), and too low in 16. Against seven measured activation energies of eliminations from silanes, halodisilanes and germanes in the gas, r²SCAN+rVV10 with zero-point terms was off by 0.18 eV on average (8%), and missed our mark on the changes between like reactions (0.28 eV off, or about 100% of their mean size). On those molecules ωB97M-V (7%) and CCSD(T) (5%) met our marks. The highest step of one atom's removal didn't predict the measured activation energies of eight whole etches of Si and SiO₂, and missed our mark. Three of those, all by halogens or their atoms, had a stage for which no path to a stable product was found, and the other five were off by 0.8 eV on average (about 80%). These checks, and any counts of repeated searches, are from calculations in our DFT code, another code. The quickest 26 of 28 steps that were searched afresh in both codes had the same sort of outcome, though in one a search found only a part of the path. Their r²SCAN+rVV10 barriers and other energies differed by a mean 0.018 eV (under 2%), and by at most 0.05 eV but for two reaction energies (0.13 and 0.28 eV), whose searches probably found different products. The other 2 weren't compared.", "In a random 44 steps with a whole barrier, a harder search from another seed moved that by a mean 0.04 eV (3%), and lowered no highest saddle by over 0.05 eV, but in two it found only a barrier 0.3 or 0.5 eV (5 or 48%) higher. Of eight with a partial or stray path, it lowered one by 1.05 eV (75% of those barriers' mean). Of 11 with no barrier, it gave a saddle in one. ", "Energies are electronic ones, extrapolated to no smearing, with no zero-point, thermal or entropy terms and no spin–orbit coupling. They hold for this slab and coverage, and the slab's size wasn't varied for this case."], "doubts": ["Some of these results are doubtful; see the notes after them."], "reacting_bonds": {"mechanism_searched": "The reacting Si atom gains OH, and the F atom from which it parts gains H. The proton goes by way of a second H₂O, which takes it and gives up one of its own.", "site_and_mechanism": "by a relay", "bonds_to_form": ["Si49–O85", "O88–H86", "F73–H89"], "bonds_to_break": ["O85–H86", "O88–H89", "Si49–F73"]}, "outcome": "One saddle was found on the path. The step's largest rise is from the adsorbed complex to the products apart.", "values": [{"quantity": "barrier", "definition": "The energy of the saddle less that of the adsorbed complex. The path itself starts 0.43 eV above the latter, and no barrier between those two was calculated.", "eV": {"r²SCAN+rVV10": 0.89, "CCSD(T) on a cluster": 0.99, "HSE06-D3(BJ)": 0.91, "rev-vdW-DF2": 0.83, "RPBE": 1.08, "ωB97M-V on a cluster": 0.94, "r²SCAN+rVV10 on a finer k-mesh": 0.89}, "agreement": "The slab's 3 methods with dispersion span 0.08 eV, or 9% of r²SCAN+rVV10's value.", "zero_point_term_to_add_eV": {"r²SCAN+rVV10": -0.06}}, {"quantity": "saddle's energy from the gas", "definition": "The energy of the saddle less that of the reactants apart. It's negative where the saddle lies below the gas's level.", "eV": {"r²SCAN+rVV10": -0.27, "CCSD(T) on a cluster": 0.13, "HSE06-D3(BJ)": -0.07, "rev-vdW-DF2": -0.2, "RPBE": 0.89, "ωB97M-V on a cluster": -0.04, "r²SCAN+rVV10 on a finer k-mesh": -0.28}, "agreement": "The slab's 3 methods with dispersion agree on the sign, and span 0.20 eV, or 74% of r²SCAN+rVV10's value. RPBE, without dispersion, has the opposite sign to r²SCAN+rVV10. CCSD(T) on a cluster has the opposite sign to r²SCAN+rVV10.", "zero_point_term_to_add_eV": {"r²SCAN+rVV10": 0.15}}, {"quantity": "reverse barrier", "definition": "The energy of the saddle less that of the path's end.", "eV": {"r²SCAN+rVV10": 0.12, "CCSD(T) on a cluster": 0.19, "HSE06-D3(BJ)": 0.13, "rev-vdW-DF2": 0.09, "RPBE": 0.11, "ωB97M-V on a cluster": 0.12, "r²SCAN+rVV10 on a finer k-mesh": 0.12}, "agreement": "The slab's 3 methods with dispersion span 0.04 eV, or 33% of r²SCAN+rVV10's value.", "zero_point_term_to_add_eV": {"r²SCAN+rVV10": -0.01}}, {"quantity": "largest rise", "definition": "Each method's own largest rise from one state to a later one, between the reactants and the products, among the states that it calculated. In r²SCAN+rVV10 it's from the adsorbed complex to the products apart.", "eV": {"r²SCAN+rVV10": 1.36, "CCSD(T) on a cluster": 1.05, "HSE06-D3(BJ)": 1.14, "rev-vdW-DF2": 1.21, "RPBE": 1.08, "ωB97M-V on a cluster": 1.18, "r²SCAN+rVV10 on a finer k-mesh": 1.36}, "agreement": "The slab's 3 methods with dispersion span 0.22 eV, or 16% of r²SCAN+rVV10's value.", "zero_point_term_to_add_eV": {"r²SCAN+rVV10": -0.22}}, {"quantity": "adsorption energy", "definition": "The energy of the adsorbed complex less that of the reactants apart. It's negative where the gas binds, before it reacts. Only places near the reacting sites were searched.", "eV": {"r²SCAN+rVV10": -1.16, "CCSD(T) on a cluster": -0.86, "HSE06-D3(BJ)": -0.98, "rev-vdW-DF2": -1.04, "RPBE": -0.2, "ωB97M-V on a cluster": -0.98, "r²SCAN+rVV10 on a finer k-mesh": -1.16}, "agreement": "The slab's 3 methods with dispersion agree on the sign, and span 0.18 eV, or 16% of r²SCAN+rVV10's value. RPBE, without dispersion, has the same sign as r²SCAN+rVV10.", "zero_point_term_to_add_eV": {"r²SCAN+rVV10": 0.21}}, {"quantity": "reaction energy", "definition": "The energy of the products apart less that of the reactants apart. It's negative where the step releases energy. The surface after was relaxed from this path's end, and may not be in its lowest form.", "eV": {"r²SCAN+rVV10": 0.2, "CCSD(T) on a cluster": 0.19, "HSE06-D3(BJ)": 0.16, "rev-vdW-DF2": 0.18, "RPBE": 0.31, "ωB97M-V on a cluster": 0.19, "r²SCAN+rVV10 on a finer k-mesh": 0.2}, "agreement": "The slab's 3 methods with dispersion agree on the sign, and span 0.04 eV, or 20% of r²SCAN+rVV10's value. RPBE, without dispersion, has the same sign as r²SCAN+rVV10.", "zero_point_term_to_add_eV": {"r²SCAN+rVV10": -0.01}}, {"quantity": "reaction energy before anything leaves", "definition": "The energy of the path's end less that of the reactants apart.", "eV": {"r²SCAN+rVV10": -0.39, "CCSD(T) on a cluster": -0.06, "HSE06-D3(BJ)": -0.21, "rev-vdW-DF2": -0.29, "RPBE": 0.77, "ωB97M-V on a cluster": -0.16, "r²SCAN+rVV10 on a finer k-mesh": -0.39}, "agreement": "The slab's 3 methods with dispersion agree on the sign, and span 0.18 eV, or 46% of r²SCAN+rVV10's value. RPBE, without dispersion, has the opposite sign to r²SCAN+rVV10.", "zero_point_term_to_add_eV": {"r²SCAN+rVV10": 0.16}}, {"quantity": "desorption energy of what leaves", "definition": "The energy of the products apart less that of the path's end. It includes the surface's relaxation afterwards, and no barrier to it was searched for.", "eV": {"r²SCAN+rVV10": 0.59, "CCSD(T) on a cluster": 0.25, "HSE06-D3(BJ)": 0.36, "rev-vdW-DF2": 0.47, "RPBE": -0.47, "ωB97M-V on a cluster": 0.35, "r²SCAN+rVV10 on a finer k-mesh": 0.59}, "agreement": "The slab's 3 methods with dispersion agree on the sign, and span 0.23 eV, or 39% of r²SCAN+rVV10's value. RPBE, without dispersion, has the opposite sign to r²SCAN+rVV10.", "zero_point_term_to_add_eV": {"r²SCAN+rVV10": -0.17}}], "rate_constants": {"about": "log₁₀ of rates in s⁻¹ over one saddle at one site, by harmonic transition-state theory. Each takes its method's energies, and r²SCAN+rVV10's quantum vibrations of the atoms that the zero-point terms cover, with those under 50 cm⁻¹ raised to that. The spread is that of the methods with dispersion. It isn't the whole error, since tunnelling, other paths, anharmonic motion and the other atoms' entropy are left out. None is given where a barrier is too low for the theory, or from a molecule that the method binds by under 3kT. They haven't been checked against measurements, and aren't rates of growth or etching.", "tables": [{"of": "From the adsorbed complex over the saddle. The molecule can desorb instead, so this doesn't rank gases by how readily they react. The products lie above this saddle, so the whole step can be far slower.", "rates": [{"celsius": 25, "log10_per_second": {"r²SCAN+rVV10": -2.0, "CCSD(T) on a cluster": -3.8, "HSE06-D3(BJ)": -2.3, "rev-vdW-DF2": -1.1, "RPBE": null, "ωB97M-V on a cluster": -2.9}, "spread_in_decades": 2.7}, {"celsius": 250, "log10_per_second": {"r²SCAN+rVV10": 3.9, "CCSD(T) on a cluster": 2.9, "HSE06-D3(BJ)": 3.7, "rev-vdW-DF2": 4.4, "RPBE": null, "ωB97M-V on a cluster": 3.4}, "spread_in_decades": 1.5}, {"celsius": 600, "log10_per_second": {"r²SCAN+rVV10": 7.0, "CCSD(T) on a cluster": 6.4, "HSE06-D3(BJ)": 6.9, "rev-vdW-DF2": 7.4, "RPBE": null, "ωB97M-V on a cluster": 6.7}, "spread_in_decades": 1.0}]}, {"of": "Backwards from the path's end over the saddle. The molecule can desorb instead, so this doesn't rank gases by how readily they react.", "rates": [{"celsius": 25, "log10_per_second": {"r²SCAN+rVV10": 10.6, "CCSD(T) on a cluster": null, "HSE06-D3(BJ)": 10.3, "rev-vdW-DF2": 11.1, "RPBE": null, "ωB97M-V on a cluster": 10.5}}, {"celsius": 250, "log10_per_second": {"r²SCAN+rVV10": 11.4, "CCSD(T) on a cluster": null, "HSE06-D3(BJ)": 11.2, "rev-vdW-DF2": 11.6, "RPBE": null, "ωB97M-V on a cluster": 11.3}}, {"celsius": 600, "log10_per_second": {"r²SCAN+rVV10": 11.7, "CCSD(T) on a cluster": null, "HSE06-D3(BJ)": null, "rev-vdW-DF2": 11.9, "RPBE": null, "ωB97M-V on a cluster": null}}]}]}, "notes": ["A separate search over sites and conformers found no product of this equation alone that lies more than 0.05 eV below this path's."], "states": {"about": "All of these are r²SCAN+rVV10's, unless a key names another method. An atom's number is its place in the cell, and a bonded neighbour is any atom within about 1.3 times the sum of the covalent radii, which at a saddle can be a mere contact. Energies count from the surface before the step, with any arriving gas far away. An imaginary wavenumber is from DFT's curvature along a direction that the optimiser's model gave, so its size is roughly a lower limit. Stiff vibrations are the harmonic ones above 1300 cm⁻¹, of the atoms around the reacting bonds alone. A slab's gap and edges are those of the whole thin slab at its k-points, surface states and underside included, so they aren't the material's own. Those points omit Γ, so they can overstate even the slab's gap, and serve only to compare states. Where a molecule has no bound empty level, its LUMO is a state of its box. The dipole is the whole cell's, and is positive where its positive end is on top. Bader's charges are left out where their basins were doubtful, and on a slab with covalent bonds between like atoms, where their signs can mislead. Hirshfeld's are on another scale, and are usually several times smaller. ", "in_order": [{"state": "the surface before the step", "is": "a minimum", "lengths_Å": {"Si49–F73": 1.61}, "bonded_neighbours_Å": {"Si49": "F73 1.61, Si56 2.35, Si58 2.35, Si46 2.36", "F73": "Si49 1.61"}, "hirshfeld_charges_e": {"Si49": 0.18, "F73": -0.17}, "gap_eV": {"r²SCAN+rVV10": 2.0, "HSE06-D3(BJ)": 2.43}, "band_edges_from_the_vacuum_eV": {"r²SCAN+rVV10": {"highest_filled": -7.02, "lowest_empty": -5.02}, "HSE06-D3(BJ)": {"highest_filled": -7.36, "lowest_empty": -4.93}}, "dipole_e_Å": -1.22}, {"state": "the first arriving gas", "is": "a molecule of H₂O", "lengths_Å": {"O85–H86": 0.96}, "stiff_vibrations_per_cm": [1629, 3778, 3882], "bonded_neighbours_Å": {"O85": "H86 0.96, H87 0.96", "H86": "O85 0.96"}, "hirshfeld_charges_e": {"O85": -0.31, "H86": 0.15}, "homo_lumo_gap_eV": {"r²SCAN+rVV10": 7.19, "HSE06-D3(BJ)": 7.95}}, {"state": "the second arriving gas", "is": "a molecule of H₂O", "lengths_Å": {"O88–H89": 0.96}, "stiff_vibrations_per_cm": [1629, 3778, 3882], "bonded_neighbours_Å": {"O88": "H89 0.96, H90 0.96", "H89": "O88 0.96"}, "hirshfeld_charges_e": {"O88": -0.31, "H89": 0.15}, "homo_lumo_gap_eV": {"r²SCAN+rVV10": 7.19, "HSE06-D3(BJ)": 7.95}}, {"state": "the adsorbed complex", "is": "a minimum off the path, the lowest that was found with the gas whole, which may lie at another site", "energy_eV": -1.16, "lengths_Å": {"O88–H86": 1.55, "O85–H86": 1.02, "O88–H89": 0.97, "O85–Si49": 2.01, "H86–Si49": 2.54}, "stiff_vibrations_per_cm": [1642, 1669, 2715, 3711, 3747, 3781], "bonded_neighbours_Å": {"Si49": "F73 1.63, O85 2.01, Si56 2.34, Si58 2.35, Si46 2.46", "O85": "H87 0.97, H86 1.02, Si49 2.01", "H86": "O85 1.02", "O88": "H89 0.97, H90 0.97", "H89": "O88 0.97"}, "hirshfeld_charges_e": {"Si49": 0.18, "O85": -0.18, "H86": 0.12, "O88": -0.22, "H89": 0.16}, "gap_eV": {"r²SCAN+rVV10": 2.01, "HSE06-D3(BJ)": 2.44}, "dipole_e_Å": -0.74}, {"state": "the path's start", "is": "a minimum", "energy_eV": -0.73, "lengths_Å": {"Si49–O85": 1.86, "O88–H86": 1.44, "F73–H89": 2.32, "O85–H86": 1.06, "O88–H89": 0.97, "Si49–F73": 1.69}}, {"state": "the saddle", "is": "a saddle", "energy_eV": -0.27, "lengths_Å": {"Si49–O85": 1.7, "O88–H86": 1.0, "F73–H89": 1.22, "O85–H86": 1.68, "O88–H89": 1.14, "Si49–F73": 2.1}, "angles_deg": {"H86–O85–Si49": 125, "F73–Si49–O85": 79, "O85–H86–O88": 141, "H89–O88–H86": 93, "O88–H89–F73": 162, "Si49–F73–H89": 113}, "stiff_vibrations_per_cm": [1464, 1625, 1754, 3177, 3718, 3752], "bonded_neighbours_Å": {"Si49": "O85 1.70, F73 2.10, Si58 2.37, Si56 2.37, Si46 2.39", "F73": "H89 1.22, Si49 2.10", "O85": "H87 0.97, Si49 1.70", "H86": "O88 1.00", "O88": "H90 0.97, H86 1.00, H89 1.14", "H89": "O88 1.14, F73 1.22"}, "hirshfeld_charges_e": {"Si49": 0.17, "F73": -0.17, "O85": -0.25, "H86": 0.16, "O88": -0.13, "H89": 0.12}, "gap_eV": {"r²SCAN+rVV10": 1.94, "HSE06-D3(BJ)": 2.39}, "dipole_e_Å": -0.53}, {"state": "the path's end", "is": "a minimum", "energy_eV": -0.39, "lengths_Å": {"Si49–O85": 1.68, "O88–H86": 0.98, "F73–H89": 1.06, "O85–H86": 1.82, "O88–H89": 1.31, "Si49–F73": 2.86}, "stiff_vibrations_per_cm": [1431, 1618, 1807, 3477, 3670, 3790], "bonded_neighbours_Å": {"Si49": "O85 1.68, Si56 2.33, Si58 2.36, Si46 2.38", "F73": "H89 1.06", "O85": "H87 0.97, Si49 1.68", "H86": "O88 0.98", "O88": "H90 0.97, H86 0.98", "H89": "F73 1.06"}, "hirshfeld_charges_e": {"Si49": 0.16, "F73": -0.17, "O85": -0.26, "H86": 0.15, "O88": -0.17, "H89": 0.11}, "gap_eV": {"r²SCAN+rVV10": 2.0, "HSE06-D3(BJ)": 2.44}, "dipole_e_Å": -0.66}, {"state": "the surface after the step", "is": "a minimum", "lengths_Å": {"Si49–O85": 1.64}, "stiff_vibrations_per_cm": [3718], "bonded_neighbours_Å": {"Si49": "O85 1.64, Si56 2.35, Si58 2.35, Si46 2.37", "O85": "H87 0.97, Si49 1.64"}, "hirshfeld_charges_e": {"Si49": 0.17, "O85": -0.28}, "gap_eV": {"r²SCAN+rVV10": 1.99, "HSE06-D3(BJ)": 2.43}, "band_edges_from_the_vacuum_eV": {"r²SCAN+rVV10": {"highest_filled": -6.89, "lowest_empty": -4.9}, "HSE06-D3(BJ)": {"highest_filled": -7.26, "lowest_empty": -4.84}}, "dipole_e_Å": -1.13}, {"state": "the first leaving gas", "is": "a molecule of HF", "lengths_Å": {"F73–H89": 0.92}, "stiff_vibrations_per_cm": [4057], "bonded_neighbours_Å": {"F73": "H89 0.92", "H89": "F73 0.92"}, "hirshfeld_charges_e": {"F73": -0.22, "H89": 0.22}, "homo_lumo_gap_eV": {"r²SCAN+rVV10": 9.72, "HSE06-D3(BJ)": 10.73}}, {"state": "the second leaving gas", "is": "a molecule of H₂O", "lengths_Å": {"O88–H86": 0.96}, "stiff_vibrations_per_cm": [1637, 3786, 3889], "bonded_neighbours_Å": {"H86": "O88 0.96", "O88": "H90 0.96, H86 0.96"}, "hirshfeld_charges_e": {"H86": 0.15, "O88": -0.31}, "homo_lumo_gap_eV": {"r²SCAN+rVV10": 7.19, "HSE06-D3(BJ)": 7.96}}]}, "structures": {"about": "Positions in Å of the reacting groups and the atoms that hold them, with the vacuum along +z. The minima and saddles are r²SCAN+rVV10's. The slab is periodic in its plane, so two bonded atoms may be printed a cell apart.", "the path's start": "Si46 5.74 2.76 13.02; Si49 5.80 3.95 15.10; Si56 3.93 5.45 14.80; Si58 7.63 5.46 14.93; F73 6.86 2.77 15.69; O85 4.90 3.50 16.67; H86 5.32 2.73 17.26; H87 3.93 3.44 16.67; O88 5.95 1.73 18.09; H89 6.71 1.43 17.57; H90 5.38 0.96 18.19", "the saddle": "Si46 5.76 2.74 13.04; Si49 5.76 4.05 15.04; Si56 3.89 5.49 14.77; Si58 7.65 5.47 14.92; F73 7.29 2.73 15.59; O85 5.17 3.46 16.52; H86 6.13 2.79 17.73; H87 4.21 3.41 16.61; O88 7.08 2.51 17.90; H89 7.36 2.56 16.79; H90 7.08 1.56 18.12", "the path's end": "Si46 5.78 2.74 13.02; Si49 5.71 4.13 14.95; Si56 3.82 5.49 14.81; Si58 7.68 5.43 14.95; F73 7.99 2.54 15.59; O85 5.46 3.29 16.37; H86 6.61 2.90 17.72; H87 4.68 2.70 16.39; O88 7.56 2.69 17.90; H89 7.89 2.55 16.65; H90 7.57 1.81 18.30"}, "notes_on_the_results": {"doubts": ["The path's start lies 0.43 eV above the adsorbed complex. No path up to it was converged, so a higher saddle may lie there."]}, "run_times": ["search for the step's paths with the learned potential PET-MAD and D3(BJ) (90 atoms): 1,632 s on 16 vCPUs (AMD EPYC).", "starts for a second search with the learned potential PET-MAD and D3(BJ) (90 atoms): 392 s on 8 vCPUs (AMD EPYC).", "searches for saddles and their ends with a learned potential, and not DFT (90 atoms): 67 s on one shared H100.", "single points on a second search's paths with the learned potential PET-MAD and D3(BJ) (90 atoms): 101 s on 4 vCPUs (AMD EPYC).", "search for the lowest product with the learned potential PET-MAD and D3(BJ), 2 runs (87 to 90 atoms): 114 to 222 s each on 16 vCPUs (AMD EPYC, Intel Xeon).", "first guesses at the step's saddles with the learned potential PET-MAD and D3(BJ) (87 atoms): 313 s on 16 vCPUs (AMD EPYC).", "relaxations with a learned potential, and not DFT (85 atoms): 27 s on one shared H100.", "checks of the proposed structures with the learned potential PET-MAD and D3(BJ) (87 atoms): 21 s on 8 vCPUs (Intel Xeon).", "single points of a molecule or a capped cluster in HSE06-D3(BJ), ωB97M-V, r²SCAN+rVV10, in a triple-zeta basis, in PySCF, 8 runs (2 to 20 atoms): 8 to 166 s each on 8 vCPUs (AMD EPYC).", "CCSD(T) of a molecule or a capped cluster in a triple-zeta basis, with MP2 in a quadruple-zeta one, in PySCF, 5 runs (2 to 15 atoms): 4 to 87 s each on 8 vCPUs (AMD EPYC).", "CCSD(T) of a molecule or a capped cluster in a triple-zeta basis, with MP2 in a quadruple-zeta one, in PySCF, 3 runs (20 atoms): 363 to 448 s each on 16 vCPUs (AMD EPYC, Intel Xeon)."]}